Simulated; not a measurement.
{"formula": "FeNi3", "space_group": "Pmmn", "property": "optical response and colour of a metal", "method": {"name": "r²SCAN", "program": "dft", "known_error": "In our tests on 21 metals, its reflectance near 633 nm missed the measured one by 4 percentage points in the median, but by 19 to 28 in copper, TiN and AuAl₂, and in an earlier test by 38 in VN."}, "notes": ["The spectrum is that of independent particles, without local fields or spin–orbit coupling. The free electrons' damping isn't calculated, but taken as 0.1 eV. The transitions between bands are smeared by 0.1 eV, and their lifetimes, which would smooth peaks and dips, are left out.", "A reflectance is a flat surface's at normal incidence, and the colour is that of its mirror reflection in daylight. They and ε are means over polarisations. The film is free-standing and has that mean ε, and the sunlight is AM1.5G. The sphere is far smaller than the wavelength, and a value for a range is a mean over photon energy.", "These are the figures of the magnetic order that is given, and can change much with that order. The plasma energy and colour can be far off if the moments are false.", "The lowest plasmon is taken as the first energy at which ε₁ rises through zero with an ε₂ under 2, or under 5 if that zero is sharp.", "The remaining notes are on the crystal's structure and ground state.", "r²SCAN puts the magnetic metals Cr, Fe and Co too low in energy beside many of their compounds, so one that has been made can seem unstable, most of all where that element is among its competing phases.", "r²SCAN can give a metal moments that are too large, or that the real one lacks, and can choose the wrong order."], "structure": {"origin_choice": 2, "cell": {"a": 4.033, "b": 4.986, "c": 4.31}, "sites": [["Fe", "2a", 0.25, 0.25, 0.1676], ["Ni", "2b", 0.25, 0.75, 0.1732], ["Ni", "4e", 0.25, 0.0033, 0.668]], "relaxed_in": "r²SCAN", "starting_structure": "a calculated one from the Alexandria database"}, "values": {"unscreened_plasma_energy_of_free_electrons_eV": 6.14, "least_unscreened_plasma_energy_over_polarisations_eV": 6.07, "polarisation_of_plasmon_and_onset": "none, as they are those of the mean ε", "lowest_plasmon_eV": null, "interband_onset_eV": null, "reflectance_percent": {"450 nm": 68, "550 nm": 71, "633 nm": 66, "650 nm": 65}, "permittivity_at_633_nm": {"ε1": -5.8, "ε2": 39}, "interband_ε2": {"0.5 eV": 23, "0.75 eV": 28, "1 eV": 29, "1.25 eV": 31, "1.5 eV": 36, "2 eV": 38, "3 eV": 13, "5 eV": 5.1}, "plasmonic_quality_−ε1/ε2_at_633_nm": 0.15, "colour_CIELAB": {"L*": 87, "a*": -3, "b*": 2, "C*": 4}, "sunlight_absorbed_by_an_opaque_piece_percent": 33, "daylight_through_a_10_nm_film_percent": 12, "width_of_hyperbolic_range_eV": 0.0, "absorption_of_a_small_sphere_in_water_um2_per_um3": {"400 to 700 nm": 11, "700 to 1350 nm": 4.0}, "mean_interband_ε2_from_800_to_2500_nm": 30}, "ground_state": {"method": "r²SCAN", "program": "dft", "energy_above_hull_meV_per_atom": 37, "magnetic_order": "ferromagnetic"}, "notes_on_the_results": {"notes": ["The free electrons' plasma energy is 6.14 eV (6.1 along a, 6.2 along b and 6.1 along c). The mean ε₁ first rises through zero at 1.18 eV, but with an ε₂ of 31 that is too damped to count as a plasmon. The mean ε has no plasmon up to 24 eV.", "Up to 8 eV, the mean ε₂ of the transitions between bands has local peaks of 38 at 1.9 eV and 6.2 at 6.8 eV. It is already over 1 at 0.3 eV, the lowest energy that is looked at, so no onset is given.", "At 633 nm, depending on the polarisation, it reflects 67% along a, 65% along b and 67% along c, a contrast of 2 points.", "The absorption of a small sphere of it in water has no strong, clear peak between 0.5 and 5 eV, but rises to 104 μm² per μm³ by 5 eV. The sphere's plasmon needs ε₁ near −3.5 and a small ε₂.", "From 1.56 eV to 1.88 eV, ε₁ is negative for one polarisation and positive for another, and that is the widest of several such stretches. But to count as hyperbolic it has to be larger in size than ε₂ in both, and no such range is 0.05 eV wide. Within that stretch it comes nearest at 1.76 eV, where ε is 5.4 + 37i along a, −4.1 + 37i along b and −2.9 + 39i along c.", "The remaining notes are on the crystal's structure and ground state.", "The crystal lies 37 meV per atom above another structure of this formula, a measured one (COD 9013941) in space group Pm-3m."]}, "run_times": {"this_property": ["r²SCAN single point with independent-particle optics (8 atoms, 1,008 k-points, 70 empty bands, spin-polarised): 41 min on 16 vCPUs (AMD EPYC)."]}}